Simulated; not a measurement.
{"formula": "Rb2PaI8", "space_group": "C2/m", "property": "magnetic ground state among collinear orders", "method": {"name": "r²SCAN+rVV10", "program": "dft", "known_error": "On compounds of Ce, Yb and the actinides in our tests, it told rightly whether a magnet has a net moment or is an antiferromagnet in 29 of 41, and gave moments to 30 of 43 that have no magnetic order. Its competing phases and elements may have used any of our builds. Put on one zero, their energies agreed within 0.13 meV per atom in nine of ten, but about one magnetic run in fifty ended in another state."}, "notes": ["The values leave out spin–orbit coupling.", "Few compounds of Pa have been made, so a missing competing phase is likelier than usual."], "caution": "Some of these results are doubtful; see the notes after them.", "structure": {"cell": {"a": 15.137, "b": 11.734, "c": 6.664, "beta": 105.9}, "sites": [["Rb", "4i", 0.29, 0, 0.9189], ["Pa", "2a", 0, 0, 0], ["I", "4i", 0.1719, 0, 0.3474], ["I", "4i", 0.4894, 0, 0.7369], ["I", "8j", 0.083, 0.179, 0.802]], "relaxed_in": "r²SCAN+rVV10", "starting_structure": "a calculated one from the Alexandria database"}, "values": {"magnetic_order": "none", "kind_of_order_is_decided_in_this_method": true, "net_moment_μB_per_formula_unit": 0.0}, "ground_state": {"method": "r²SCAN+rVV10", "program": "dft", "energy_above_hull_meV_per_atom": 84}, "notes_on_the_results": {"notes": ["The crystal's strongest bonds, judged by their lengths, formed layers before its relaxation, and now form a three-dimensional network.", "The relaxation ended with a net 0.06 μB in its cell of 11 atoms, which counts as only a trace, so the final run had no spin.", "In our runs, under 1% of the halogen-rich crystals that began from a measured structure were metals without moments. So the real crystal may distort, split its valences or take moments, and have a gap, though HSE06 seldom opened one in such a metal's own structure."]}}